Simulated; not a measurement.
{"formula": "BaSe", "space_group": "Fm-3m", "property": "the optical frequencies, with the atoms that move in each", "method": {"name": "lattice dynamics at Γ, starting from the crystal as relaxed in PBE0", "program": "our DFT code", "run_in": "PBE0", "as_run": ["Our DFT code calculated the vibrations at Γ by perturbation theory in PBE0, for the relaxed crystal."], "in_general": "The harmonic frequencies at the zone centre of the primitive cell are calculated in the ground state's own method and magnetic order, for a metal or an insulator. They leave out the longitudinal shift, anharmonicity and the rest of the zone, so they can't show that a crystal is stable. Against 15 or more crystals' measurements, r²SCAN's and HSE06's highest frequency was typically 2 or 3% off, more if soft. Our DFT code gives the force constants, or VASP the forces on displaced atoms, from which our own scripts take them. The scripts impose the crystal's symmetry and the acoustic sum rule, and find the modes."}, "notes": ["Our DFT code calculated the vibrations at Γ by perturbation theory in PBE0, for the relaxed crystal."], "values": {"lowest_optical_vibration_at_Γ_in_cm⁻¹": 105, "highest_vibration_at_Γ_without_the_longitudinal_shift_in_cm⁻¹": 105}, "structure": {"cell": {"a": 6.636}, "sites": [["Ba", "4a", 0, 0, 0], ["Se", "4b", 0.5, 0.5, 0.5]], "relaxed_in": "PBE0", "starting_structure": "a measured one from the Crystallography Open Database"}, "notes_on_the_results": {"notes": ["Optical vibrations at Γ in cm⁻¹: 105 (×3). Its kinetic energy is 63% Se and 37% Ba. In a polar crystal these are the transverse frequencies.", "Each element's frequency in cm⁻¹, if one of its atoms moved in every primitive cell, all in step, with the other atoms held, as a root mean square over sites and directions: Ba 64 and Se 84. The root mean square of all the frequencies at Γ, with the three acoustic ones as zero, is 74 cm⁻¹."]}, "run_times": {"this_calculation": ["Our DFT code, PBE0 DFPT Γ-point phonons with their ground state (2 atoms, 6×6×6 k-mesh): 45 s on 16 vCPUs (Intel Xeon)."]}}